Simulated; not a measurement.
{"formula": "C26H24MnN6O2S2", "space_group": "P-1", "property": "magnetocrystalline anisotropy and orbital moments", "method": {"name": "r²SCAN with spin–orbit coupling, in the projected form, by second variation", "program": "dft", "known_error": "On insulators with first-row d³ or high-spin d⁵ ions in our tests, it missed the measured anisotropy by up to 0.35 meV per magnetic atom. On eight of those in the DFT code, second variation missed by up to 0.13 meV, which was half of that crystal's measured value, and gave the wrong sign for one with a tiny anisotropy. r²SCAN has no unique form for spins that can tilt. On 60 random magnets with small cells, in the DFT code but with older PAW data and coarser k-meshes, the spin–orbit part in its multicollinear form, which we trust less, differed from the projected form's by a median of 21%, and had the other sign for 6. In the projected form, second variation came within 10% of self-consistent runs for 56 of the 58 of those that had both."}, "notes": ["The anisotropy is for 0 K, and includes the dipolar energy.", "The remaining notes are on the crystal's structure and ground state.", "Without a U, the gap in r²SCAN+rVV10 of a compound with moments on an open d shell can be several times too narrow.", "r²SCAN+rVV10 can choose the wrong magnetic order, or give one to a crystal that really has none."], "values": {"anisotropy_constant_MJ_per_m3": 0.0093, "anisotropy_energy_meV_per_magnetic_atom": 0.035, "easy_axis": "[0.76 1 0.54]", "hard_axis": "[1 0.14 −0.54]", "direction_is_clear_of_the_known_error": false}, "structure": {"cell": {"a": 5.661, "b": 8.641, "c": 12.666, "alpha": 85.59, "beta": 84.66, "gamma": 74.27}, "sites": [["N", "2i", 0.0202, 0.7663, 0.9374], ["N", "2i", 0.0537, 0.4276, 0.1468], ["N", "2i", 0.3253, 0.8913, 0.0809], ["H", "2i", 0.049, 0.4536, 0.3599], ["H", "2i", 0.1208, 0.3624, 0.6933], ["H", "2i", 0.1324, 0.05, 0.2771], ["H", "2i", 0.1994, 0.6235, 0.1531], ["H", "2i", 0.2626, 0.2033, 0.5751], ["H", "2i", 0.3058, 0.7966, 0.7], ["H", "2i", 0.3328, 0.2089, 0.1208], ["H", "2i", 0.3018, 0.4034, 0.8566], ["H", "2i", 0.3733, 0.4385, 0.208], ["H", "2i", 0.3937, 0.6457, 0.9656], ["H", "2i", 0.4161, 0.0536, 0.4127], ["H", "2i", 0.4646, 0.6558, 0.5332], ["Mn", "1a", 0, 0, 0], ["C", "2i", 0.0667, 0.5609, 0.311], ["C", "2i", 0.064, 0.1177, 0.3474], ["C", "2i", 0.113, 0.7183, 0.4685], ["C", "2i", 0.1465, 0.279, 0.1104], ["C", "2i", 0.1372, 0.2033, 0.5153], ["C", "2i", 0.1832, 0.7977, 0.639], ["C", "2i", 0.1871, 0.5153, 0.2017], ["C", "2i", 0.1861, 0.5189, 0.8791], ["C", "2i", 0.2206, 0.6399, 0.3683], ["C", "2i", 0.2292, 0.6401, 0.9313], ["C", "2i", 0.2239, 0.1191, 0.4241], ["C", "2i", 0.2719, 0.7188, 0.5465], ["C", "2i", 0.4957, 0.9067, 0.1216], ["O", "2i", 0.4326, 0.6351, 0.3357], ["S", "2i", 0.2717, 0.0683, 0.8223]], "relaxed_in": "r²SCAN+rVV10", "starting_structure": "a measured one from the Crystallography Open Database"}, "ground_state": {"method": "r²SCAN+rVV10", "program": "dft", "energy_above_hull_meV_per_atom": 207, "magnetic_order": "antiferromagnetic"}, "notes_on_the_results": {"notes": ["In the calculated order, spins are opposed in all of the Mn–Mn pairs at 5.66 Å. The real crystal's pattern can be another.", "Spin–orbit coupling is added to the collinear state by second variation. In r²SCAN the spin moments within atomic spheres are Mn ±4.12 μB. Without spin–orbit coupling, and on a rough k-mesh, the gap is about 1.9 eV.", "The easiest direction comes out as [0.76 1 0.54]. Spins along [1 −0.70 0.22] cost 0.0345 meV per magnetic atom more, and along [1 0.14 −0.54], the hardest, 0.1288. The barrier between the first two is K = 0.0093 MJ/m³. K is less than semilocal functionals usually miss by in an insulator, so which direction is easier isn't settled.", "In meV per magnetic atom, the energy along [1 −0.70 0.22] less that along [0.76 1 0.54] is made of +0.0361 from spin–orbit coupling in second variation and −0.0016 from the dipolar fields between the atoms (without a sample's shape). Half the change in each element's spin–orbit energy is N +0.0002, H +0.0000, Mn +0.0190, C +0.0022, O +0.0000, S +0.0148. That splits what two elements cause together equally between them, and would add up to the first part if second order were exact.", "Orbital moments projected on orthogonalised (Löwdin) atomic orbitals are all under 0.002 μB.", "The dipolar part is summed over the spin density of the run without spin–orbit coupling. It leaves out each atom's field on itself, taking an atom to be all the points that lie nearest to it. With touching spheres as the atoms, it would be +0.0005 meV per magnetic atom, in place of −0.0016.", "In its projected form, r²SCAN sees the spin density only along the direction that is being tested, so a tilt of the spins away from that direction has no exchange field.", "The finest k-mesh has 96 points, with a smearing of 0.05 eV. The directions are compared by their free energies at that smearing. The PAW data and the cutoff, of 594 eV, are the defaults of the DFT code.", "The remaining notes are on the crystal's structure and ground state.", "Its volume ends 7% smaller than in the measured structure from which it began. The calculation leaves out thermal and zero-point expansion."]}, "run_times": {"this_property": ["r²SCAN single point (122 atoms, 12 k-points, spin-polarised): 29 s on 16 vCPUs (Intel Xeon).", "NumPy and SciPy, dipolar sum over the spin density: 80 s on 16 vCPUs (Intel Xeon).", "r²SCAN single point with force-theorem magnetic anisotropy, continued from the converged state, 2 runs (122 atoms, 12 k-points, spin-polarised): 6.8 min and 17 min (96-point k-mesh for the non-self-consistent bands) on 16 vCPUs (Intel Xeon).", "Together these used 6.8 vCPU-hours."]}}